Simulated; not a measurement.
{"formula": "NH4Al(BH4)4", "space_group": "Fddd", "property": "band gap under pressure", "method": {"name": "r²SCAN+rVV10, from cells of slightly less and more volume with the shape and atoms relaxed, at 0 K", "program": "dft", "known_error": "In our tests of r²SCAN on nine mostly stiff crystals without moments, the gap's dE/d ln V was on average 1.0 eV from the measured one and its dE/dP 7 meV per GPa, though a soft crystal's error per GPa can be many times that."}, "notes": ["Its molecules, chains or layers are only weakly bound to one another, so the modulus, and any slope per GPa, is rough.", "The remaining notes are on the crystal's structure and ground state.", "In a crystal of molecules, the gap in r²SCAN+rVV10 was typically 35 to 45% narrower than by G₀W₀ in our tests."], "caution": "Some of these results are doubtful; see the notes after them.", "values": {"gap_slope_with_pressure_meV_per_GPa": -220, "gap_slope_with_log_volume_eV": 2.3, "least_direct_gap_slope_with_log_volume_eV": null, "hydrostatic_bulk_modulus_GPa": 10.5}, "structure": {"origin_choice": 2, "cell": {"a": 9.834, "b": 11.232, "c": 15.732}, "sites": [["N", "8a", 0.125, 0.125, 0.125], ["H", "32h", 0.0207, 0.0464, 0.7927], ["H", "32h", 0.0132, 0.3405, 0.7987], ["H", "32h", 0.0549, -0.0095, 0.676], ["H", "32h", 0.0655, 0.0716, 0.1628], ["H", "32h", 0.1352, 0.2708, 0.9561], ["Al", "8b", 0.125, 0.125, 0.625], ["B", "32h", 0.0211, 0.3031, 0.9708]], "relaxed_in": "r²SCAN+rVV10", "starting_structure": "a measured one from the Crystallography Open Database"}, "ground_state": {"method": "r²SCAN+rVV10", "program": "dft", "energy_above_hull_meV_per_atom": 6, "band_gap_eV": 7.1, "magnetic_order": "none"}, "notes_on_the_results": {"notes": ["With 2% less and more volume (steps of 0.02 in ln V), and the shape and atoms relaxed, the pressure changes by +0.22 and −0.20 GPa, which is a bulk modulus of 10.5 GPa. Each 1% of volume changes a by 0.37%, b by 0.84% and c by −0.21%.", "The r²SCAN+rVV10 gap changes by −47 meV when squeezed and by +45 meV when stretched, so dE/d ln V is 2.30 eV and dE/dP is −219.7 meV per GPa.", "The least direct gap changes by −25 meV when squeezed and by +15 meV when stretched. Those make no single slope. The squeezed side alone gives a dE/d ln V of 1.24 eV and the stretched side 0.74, and neither counts as a result.", "The remaining notes are on the crystal's structure and ground state.", "Its volume ends 7% smaller and its cell's b ends 11% shorter than in the measured structure from which it began. The calculation leaves out thermal and zero-point expansion."]}, "run_times": {"this_property": ["r²SCAN+rVV10 relaxation in a fixed cell, 8 runs (52 atoms, 96 k-points): from 8 s (1 step) to 46 s (5 steps) on 16 vCPUs, summing to 2.4 min.", "r²SCAN+rVV10 single point with band energies, 3 runs (52 atoms, 3×3×3 k-mesh): from 6 s to 16 s (both of those: bands at 37 k-points) on 16 vCPUs, summing to 28 s.", "Together these used 45 vCPU-minutes."]}}